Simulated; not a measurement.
{"formula": "Ti2Nb", "space_group": "I4/mmm", "property": "relaxed structure and formation energy", "method": {"name": "r²SCAN", "program": "dft", "known_error": "On alloys and other crystals with few anions or none in our tests, it missed measured formation enthalpies by 0.05 eV per atom and volumes by 1.5% on average. Its competing phases and elements may have used any of our builds. Put on one zero, their energies agreed within 0.13 meV per atom in nine of ten, but about one magnetic run in fifty ended in another state."}, "notes": ["A learned potential took the relaxation's first steps, and DFT finished it. No distortion of lower symmetry was looked for, except any that an order of spins or orbitals brings, so the crystal may be unstable against one.", "The hull is built from a list of measured and predicted phases of these elements, in the same method. Most of those were relaxed by a learned potential and then loosely by DFT, which in a few left the potential's cell as it was.", "In our tests the cohesive energies of 22 transition metals missed by 0.4 eV per atom on average, and a compound carries its elements' errors in proportion.", "The states at the Fermi level are averaged over about 0.1 eV.", "The formation energy is relative to ω-Ti (lower in r²SCAN than its usual form) and bcc Nb.", "r²SCAN can give a metal moments that are too large, or that the real one lacks, and can choose the wrong order."], "caution": "Some of these results are doubtful; see the notes after them.", "structure": {"cell": {"a": 3.354, "c": 9.462}, "sites": [["Ti", "4e", 0, 0, 0.339], ["Nb", "2a", 0, 0, 0]], "relaxed_in": "r²SCAN", "before_relaxation": {"source": "a calculated one from the Open Quantum Materials Database", "space_group": "I4/mmm", "cell": {"a": 3.439, "c": 8.794}, "sites": [["Ti", "4e", 0, 0, 0.3377], ["Nb", "2a", 0, 0, 0]]}}, "values": {"formation_energy_eV_per_atom": 0.065, "energy_above_hull_meV_per_atom": 65, "cohesive_energy_eV_per_atom": 5.2, "band_gap_eV": 0.0, "states_at_fermi_level_per_eV_per_atom": 1.17, "unenhanced_sommerfeld_coefficient_mJ_per_K2_per_mol_of_atoms": 2.76, "density_g_per_cm3": 5.89, "volume_Å3_per_atom": 17.74, "magnetic_order": "antiferromagnetic", "kind_of_order_is_decided_in_this_method": true, "net_moment_μB_per_formula_unit": 0.0, "dimensions_of_bonding": 3, "is_polar": false, "nearest_neighbours_Å": {"Ti–Nb": 2.82}, "neighbours": {"Ti": "5 Nb (4 at 2.82 and 1 at 3.21 Å) and 9 Ti (4 at 2.91, 1 at 3.05 and 4 at 3.35 Å)", "Nb": "10 Ti (8 at 2.82 and 2 at 3.21 Å) and 4 Nb at 3.35 Å"}, "lowest_mixture_of_other_formulas": [{"formula": "Ti", "share_of_atoms": 0.667}, {"formula": "Nb", "share_of_atoms": 0.333}], "energy_above_that_mixture_meV_per_atom": 65}, "measured": ["Measured on Ti2Nb (phase not stated): band gap 0 eV (a metal, no gap)."], "notes_on_the_results": {"notes": ["Another structure of this formula, one from OQMD in space group P2_1/m, lies 4 meV per atom below the crystal, which counts as a tie, and has nearly the same volume."]}, "run_times": {"relaxation_and_ground_state": ["The learned potential PET-MAD, first guess at the structure, which DFT may not use (3 atoms): 13 s on 4 vCPUs (Intel Xeon).", "r²SCAN single point, 23 runs: from 6 s (3 atoms, 864 k-points, light settings) to 43 s (12 atoms, 243 k-points, spin-polarised, light settings) on 4 vCPUs (Intel Xeon), summing to 6.7 min.", "r²SCAN single point, 4 runs (spin-polarised): from 21 s (6 atoms, 512 k-points, light settings) to 41 s (6 atoms, 2,048 k-points) on 16 vCPUs (Intel Xeon), summing to 1.9 min.", "r²SCAN relaxation, 5 runs (3 atoms, spin-polarised): from 21 s (800 k-points, 7 steps) to 56 s (800 k-points, 11 steps) on 4 vCPUs (Intel Xeon), summing to 3.5 min.", "r²SCAN relaxation, 6 runs (spin-polarised): from 12 s (12 atoms, 243 k-points, 2 steps) to 46 s (6 atoms, 360 k-points, 9 steps) on 16 vCPUs, summing to 2.5 min.", "r²SCAN single point, 2 runs (6 atoms, 432 k-points, spin-polarised, light settings): 40 to 74 s each on 4 vCPUs (Intel Xeon).", "r²SCAN single point with band energies (12 atoms, 1,024 k-points, bands at 127 k-points, spin-polarised): 27 s on 16 vCPUs (AMD EPYC).", "Together these used 2.1 vCPU-hours."]}}